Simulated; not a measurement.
{"defect": "Ga in place of Si", "place": "2.5 Å into the amorphous SiO₂ from interface 1, the Ga face, (0001), of GaN under SiO₂", "stack": "SiO₂ on the polar faces of GaN", "series": ["Ga on the Si site of amorphous SiO₂ in a stack of SiO₂ on the polar faces of GaN, by its depth at interface 1, the Ga face, (0001), of GaN under SiO₂"], "model": "The clean cell has 266 atoms and is 11.5 × 11.5 Å in the plane. It repeats 12 Å of GaN and 13 Å of amorphous SiO₂, with no vacuum. In the plane the GaN has r²SCAN's lattice constant (a = 3.184 Å). The film is one small, fully bonded network of about 2.3 g/cm³, which stands in for the glass. Interface 1 has 12 Ga–O bonds to the film. Interface 2 has seven N–Si and four N–Ga bonds to the film, with four Ga atoms in the film beside it. Both faces' bonding was chosen by counting electrons, to fill every bond and to offset the crystal's polarisation. The cell has one threefold Ga atom and three threefold O atoms. The cell is one of 48 networks that were annealed by switching bonds under a model of springs, with six H atoms on chosen sorts of site. The learned potential PET-MAD relaxed the lowest, and r²SCAN chose among eight for a low energy, a clean gap, a small field in the channel and a usual density. The cell was aged until 47 anneals and pushes with PET-MAD proposed nothing that r²SCAN put 0.01 eV lower. r²SCAN then relaxed its atoms and its period. A real interface has many local structures, and this is only one.", "method": "Plane-wave PAW DFT in our DFT code, with waves that fade out about a cutoff of 510 eV and end at 561, the one k-point (¼, ¼, ¼) and 0.01 eV of Gaussian smearing. The meta-GGA r²SCAN and the screened hybrid HSE06 each relaxed all the atoms, at a fixed lattice. The learned potential PET-MAD, which knows no charge, relaxed 46 starts near this site and proposed 14 forms. Rough neutral single points, and then the relaxed states' orbitals, suggested which charges could be stable with the Fermi level between about -1.0 and 4.8 eV on HSE06's scale below. No charge past ±4 was tried, nor past ±2 in a cell that differs from the clean one only by an O atom or an added H. r²SCAN relaxed the likeliest forms, and some that were built by rule, with the charge +3, +1, 0 or −1. In each charge that it held, it also relaxed any new form among the lowest two that another learned potential found from those forms and 32 or more distortions. That search had two rounds, whose starts and forms are counted together, repeats included. The second had more and other distortions, and handed up to twice as many forms to r²SCAN. HSE06 relaxed the lowest of them and further starts, with the charge +1, 0 or −1. Each charge's lowest state was then solved again, in every functional, with a free spin and a search for lower electronic states. A charge counts only if it stays at the defect. Its periodic images are removed by this study's own solution of Komsa and Pasquarello's model, with a Gaussian charge and a fitted dipole between layers of calculated permittivity, lined up at the far atoms. As a check, HSE06 relaxed each state again in a cell of twice the area, without that search. A layer's band edges are calculated apart, in the same functional on a k-mesh, and lined up by the potential at its inner atoms. They are the bulk material's, and lack a thin layer's confinement, though a monolayer's are those of the lone sheet. A crystal's have r²SCAN's shift from spin–orbit coupling, which nothing else has, and a glass's lie in the tails of its bands. No energy has vibrations or temperature.", "known_errors": "Against 10 measured levels of dangling bonds at Si and SiC under SiO₂, HSE06 was 0.58 eV off on average (28% of the gap). That failed our check, as it did no better between like cases than predicting no change. On Si its +1/0 levels were on average 0.31 eV too low (28%), and its 0/−1 levels 0.13 eV too high (12%). On SiC those of a C adatom over a second-layer C, which may not be the measured centre, were 2.01 eV too high (62%). On the hollow site, which was tried afterwards, its +1/0 level was 0.43 eV too low (13%), and its 0/−1 level 0.92 eV too high (28%). Against 46 measured levels of main-group defects in bulk crystals, placed in the middle of such stacks' channels, HSE06 gave a value for 43, and was 0.13 eV off on average (7% of the gap). That missed our marks, but beat predicting no change between like cases. Against 24 measured levels of transition metals placed likewise, HSE06 was 0.18 eV off on average (13% of the gap). That passed our check. Against 9 measured levels in insulators, which are less surely assigned, HSE06 gave a value for 7, and was 0.54 eV off on average (8% of the insulator's calculated gap), mostly too low. That missed our marks, but beat predicting no change between like cases. Against 36 measured valence offsets at insulators, HSE06 was 0.73 eV off on average (36% of their size), mostly too low. That missed our marks, but beat predicting no change between like cases. HSE06's isotropic hyperfine couplings were a median of 22% from 9 measured ones. That missed our marks, but beat predicting no change between like cases. This stack's HSE06 barrier for holes from GaN into amorphous SiO₂, at its (0001) face, is 1.16 eV (53%) under the median of 4 laboratories' measurements, which span 1.4 eV. This stack's HSE06 barrier for holes from GaN into amorphous SiO₂, at its (000-1) face, is 1.60 eV (60%) under the median of 2 laboratories' measurements, which span 1.1 eV. This stack's HSE06 barrier for electrons from GaN into amorphous SiO₂, at its (0001) face, is 0.31 eV (11%) over one laboratory's measurement. This stack's HSE06 barrier for electrons from GaN into amorphous SiO₂, at its (000-1) face, is 1.10 eV (52%) over one laboratory's measurement. A 4×4 k-mesh moved r²SCAN's formation energies of seven defects by up to 0.03 eV (about 1%) in a stack on Si that is 12 Å wide, and a Si vacancy's by 0.18 eV (about 5%) in one of 11 Å. The search for forms had one round unless the method says two, and it can miss a lower one, above all in a glass. After one round, a harder search put some charge over 0.1 eV lower in r²SCAN in 18 of 70 random defects, by 0.55 eV on average (19% of those formation energies) and up to 1.3. After two, a third round did so in 8 of 50 others, by 0.47 eV on average (23% of those formation energies) and up to 1.0. A state with fewer than two unpaired electrons had our DFT code's light search for lower electronic states, and its standard one lowered none of 180 such states. In 139 defects, VASP's r²SCAN levels on the same structures differed by 0.02 eV on average (0.8% of the first layer's HSE06 gap).", "notes": ["None of the other charges that were tried gave HSE06 a deep level in that range. This cell can't show a shallow level.", "The defect may have further levels in its own layer's wider gap, since a charge whose orbital lies in the bands of GaN can't be kept on it here."], "conventions": "Edges, levels and orbitals count from each functional's own valence edge of GaN, where that layer comes nearest to the defect. A formation energy has the Fermi level there, and exchanges atoms with α-Ga and Si. A solid element has its r²SCAN structure, a dense k-mesh, and no spin unless it's Cr, Mn, Fe, Co or Ni. A hybrid's energy for a metal is a doubtful zero, as the program often warned there of an unstable state, and its search lowered Co and Ni by 0.1 to 0.3 eV an atom. Atoms keep their numbers in the clean stack. The near atoms' places count from the defect's centre, with z across the layers. Each is at its periodic image nearest that, so a bond may cross the cell's edge. An IAO charge is an atom's charge in our DFT code's intrinsic atomic orbitals.", "the_site_in_the_clean_stack_in_HSE06": {"atoms": [{"atom": "Si178", "bonds_angstrom": ["O 1.597", "O 1.604", "O 1.615", "O 1.629"], "bond_angles_degrees": [105.9, 107.0, 108.1, 109.8, 111.7, 114.2], "iao_charge": 1.82}]}, "band_edges_eV": {"HSE06": {"GaN": {"valence": 0.0, "conduction": 3.21}, "amorphous SiO₂": {"valence": -1.05, "conduction": 6.42}}, "HISS": {"GaN": {"valence": 0.0, "conduction": 4.06}, "amorphous SiO₂": {"valence": -1.33, "conduction": 7.21}}, "TASK": {"GaN": {"valence": 0.0, "conduction": 3.11}, "amorphous SiO₂": {"valence": -0.93, "conduction": 7.57}}, "r²SCAN": {"GaN": {"valence": 0.0, "conduction": 2.36}, "amorphous SiO₂": {"valence": -0.76, "conduction": 5.6}}, "G₀W₀ from HSE06, in the bulk crystal, on HSE06's scale, with no like correction to the defect's levels": {"known_error": "G₀W₀'s edges aren't shown to be better than the hybrids'. It has no vertex terms or vibrations, its gap of Si is 1.41 eV, or 26% over the 1.12 measured at room temperature, and a start from r²SCAN made seven crystals' gaps 6 to 15% narrower.", "GaN": {"valence": -0.8, "conduction": 3.11}}}, "lowest held charges as the Fermi level rises through the gap of GaN": {"HSE06": ["−1"], "HISS": ["−1"], "TASK": ["−1"], "r²SCAN": ["−1"]}, "charge_states": [{"charge": "−1", "formation_energy_eV": {"HSE06": 6.52, "HISS": 7.21, "r²SCAN": 5.9}, "in_HSE06": {"net_spin_moment_mu_B": 0, "atoms": [{"atom": "Ga267", "bonds_angstrom": {"O263": 1.783, "O223": 1.786, "O219": 1.789, "O154": 1.891}, "bond_angles_degrees": [92.1, 99.5, 112.5, 112.7, 113.6, 124.6], "iao_charge": 1.22}, {"atom": "Ga137", "bonds_angstrom": {"N124": 1.894, "N132": 1.908, "N121": 1.958}, "bond_angles_degrees": [108.7, 109.9, 116.6], "iao_charge": 1.0, "iao_charge_in_the_clean_stack": 0.98}, {"atom": "O151", "bonds_angstrom": {"Si191": 1.633, "Ga140": 1.896}, "bond_angles_degrees": [130.8], "iao_charge": -0.83, "iao_charge_in_the_clean_stack": -0.81}], "new_bonds_angstrom": {"Ga144–O154": 2.01, "O154–Ga267": 1.89, "O219–Ga267": 1.79, "O223–Ga267": 1.79, "O263–Ga267": 1.78}, "broken_bonds_angstrom": {"Ga137–O151": 2.46}, "largest_move_of_a_host_atom_angstrom": {"within 5 Å": 1.18, "beyond": 0.37}, "included_correction_for_periodic_images_eV": 0.13, "near_atoms_angstrom": {"Ga267": [0.0, 0.0, 0.0], "O263": [1.01, 1.44, 0.27], "O223": [-1.34, -0.14, 1.17], "O219": [0.94, -1.51, -0.14], "O154": [-0.22, 0.41, -1.83], "Si181": [2.28, 1.69, 1.18], "H155": [-1.05, -2.44, -1.68], "Si203": [-2.14, 0.02, 2.52], "Si197": [1.46, -2.98, 0.18], "Ga144": [1.19, -0.21, -3.13], "Ga142": [-1.54, 0.43, -3.18], "O264": [1.91, 1.33, 2.71], "O265": [3.59, 0.79, 0.82], "O224": [-1.58, 1.22, 3.51], "O250": [2.28, -2.93, 1.62], "O259": [0.23, -4.06, 0.4], "N126": [-0.38, -0.87, -4.03], "Ga137": [0.54, 2.85, -3.28], "N132": [1.8, 1.52, -3.81], "N121": [-1.27, 2.29, -3.77], "O151": [1.91, 4.06, -1.63], "Si191": [2.01, 4.4, -0.04], "N124": [0.83, 4.6, -3.93], "Ga140": [2.58, 5.0, -3.14]}}, "change of HSE06's formation energy in a cell of twice the area, eV": 0.04, "higher_forms_without_the_electronic_search": {"r²SCAN": [{"eV_higher": 0.28, "net_spin_moment_mu_B": 0, "new_bonds_angstrom": {"O154–Ga267": 1.79, "O219–Ga267": 1.84, "O223–Ga267": 1.79, "O263–Ga267": 1.84}}]}}], "to_add_to_HSE06's_formation_energies_eV": {"with Si from amorphous SiO₂ that is in equilibrium with the element O": -8.58}, "charges_tried_and_not_held": {"HSE06": {"+1": "the charge or a change of bonds went elsewhere in the stack", "0": "an electron lay in the stack's own empty states, wholly or in part"}, "r²SCAN": {"+3": "a hole lay in the stack's own filled states, wholly or in part", "+1": "the charge or a change of bonds went elsewhere in the stack", "0": "the charge or a change of bonds went elsewhere in the stack"}}, "agreement_of_the_functionals": {"formation_energies_of_one_sign": "1 of 1"}, "run_times": ["r²SCAN relaxation in our DFT code, 11 runs (266 atoms): 59 to 734 s each on 16 vCPUs (AMD EPYC, Intel Xeon).", "search of the defect's forms with the learned potential PET-MAD, 2 runs (266 atoms): 491 to 540 s each on 16 vCPUs (AMD EPYC).", "r²SCAN single point with a search for lower states in our DFT code, 2 runs (266 atoms): 203 to 205 s each on 16 vCPUs (AMD EPYC).", "r²SCAN rough single points on the proposed forms in our DFT code, 2 runs (266 atoms): 207 to 281 s each on 16 vCPUs (Intel Xeon).", "relaxations with a learned potential, and not DFT, 2 runs (266 atoms): 7 to 14 s each on one shared H100.", "HSE06 relaxation in our DFT code (266 atoms): 371 s on 16 vCPUs (AMD EPYC).", "HSE06 single point with a search for lower states in our DFT code (266 atoms): 41 s on one H200.", "HSE06 relaxation in our DFT code, 5 runs (266 to 532 atoms): 17 to 87 s each on one H100.", "HSE06 single point with a search for lower states in our DFT code (266 atoms): 40 s on one H100.", "HISS single point with a search for lower states in our DFT code (266 atoms): 54 s on one H100.", "HISS single point with a search for lower states in our DFT code (266 atoms): 93 s on one H200.", "TASK single point with a search for lower states in our DFT code (266 atoms): 14 s on one H100.", "TASK single point with a search for lower states in our DFT code (266 atoms): 142 s on 16 vCPUs (AMD EPYC).", "r²SCAN relaxation in our DFT code (266 atoms): 17 s on one H100.", "HSE06 relaxation in our DFT code (532 atoms): 36 s on one H200."]}